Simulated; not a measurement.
{"formula": "GaAl7O12", "space_group": "R-3", "property": "point defect", "of": {"defect": "O vacancy", "site": ["O", "18f", 0.0025, 0.1565, 0.2523]}, "method": {"name": "r²SCAN supercell at one k-point, searched from several starting structures in PBEsol, corrected for its size, and set against HSE06's band edges, with the energies of the states that are stable or nearly so from a larger supercell of 160 atoms", "program": "VASP 6.6.1, with our DFT code for the band edges and the permittivity, and pydefect 0.10.1 for the correction", "known_error": "Seven anion vacancies' levels were 0.6 eV from measured ones on average; formation energies were 0.5 eV off for Schottky and Frenkel pairs, nearly all in halides, and a like calculation of neutral oxygen vacancies was 0.8 eV off; those tests had no larger supercell."}, "notes": ["The remaining notes are on the crystal's structure and ground state.", "The gap in r²SCAN is typically 20 to 30% too narrow, by our tests."], "caution": "Some of these results are doubtful; see the notes after them.", "structure": {"cell": {"a": 9.575, "c": 13.056}, "sites": [["Ga", "6c", 0, 0, 0.1435], ["Al", "6c", 0, 0, 0.3511], ["Al", "18f", 0.0017, 0.5011, 0.1475], ["Al", "18f", 0.0024, 0.5004, 0.3514], ["O", "18f", 0.0005, 0.347, 0.7513], ["O", "18f", 0.0025, 0.1565, 0.2523], ["O", "18f", 0.0138, 0.179, 0.5833], ["O", "18f", 0.0139, 0.8276, 0.0815]], "relaxed_in": "r²SCAN", "starting_structure": "an ordered model of a disordered alloy, made by putting other elements into a structure from the Materials Project or the Crystallography Open Database and relaxing it with the learned potential PET-OMat"}, "values": {"host_band_gap_eV": 7.4, "stable_charges": [2, 1, 0, -1, -2], "further_charges_may_be_stable": true, "transition_levels": [{"charges": "+2/+1", "above_valence_band_eV": 3.44, "below_conduction_band_eV": 3.96}, {"charges": "+1/0", "above_valence_band_eV": 4.0, "below_conduction_band_eV": 3.4}, {"charges": "0/-1", "above_valence_band_eV": 7.19, "below_conduction_band_eV": 0.21}, {"charges": "-1/-2", "above_valence_band_eV": 7.28, "below_conduction_band_eV": 0.13}], "formation_energy_with_fermi_level_at_valence_band_top_eV": {"+2": -3.73, "+1": -0.29, "0": 3.71, "-1": 10.9, "-2": 18.18}, "formation_energy_with_fermi_level_in_mid_gap_eV": 3.41, "growth_for_these_energies": {"favours_the_defect": "most", "chemical_potentials_from_elements_at_0_K_eV": {"O": -3.36}, "in_equilibrium_with": ["the phases into which the crystal would decompose, in its place", "solid Al₂O₃ from the Materials Project", "solid GaO from our own calculations"]}, "opposite_growth": {"chemical_potentials_from_elements_at_0_K_eV": {"O": -1.1}, "in_equilibrium_with": ["the phases into which the crystal would decompose, in its place", "O₂ gas at 1000 K and 1 bar"], "adds_to_formation_energy_eV": 2.26}, "unpaired_electrons": {"+2": 0, "+1": 1, "0": 0, "-1": 1, "-2": 0}, "capture_of_a_carrier": {"charge_before": 2, "captures": "electron", "zero_phonon_line_eV": 3.96, "relaxation_energy_eV": 1.53, "mean_phonon_energy_meV": 70, "huang_rhys_factor": 21.9, "classical_barrier_to_nonradiative_capture_eV": 0.96, "emission_peak_if_radiative_eV": 2.43, "emission_width_at_300_K_eV": 0.82}}, "ground_state": {"method": "r²SCAN", "program": "our DFT code", "energy_above_hull_meV_per_atom": 8, "magnetic_order": "none"}, "notes_on_the_results": {"notes": ["Charges from +2 to −2 were calculated, in a supercell of 80 atoms whose images lie 9.6 Å apart. There, at one mean-value k-point, away from Γ, VASP relaxed 23 defect structures with PBEsol, and then, with r²SCAN, the best at each charge that the defect held. A relaxation stops, often at its first step in the second functional, once it is predicted to gain under 4 meV more in the first or 8 meV in the second, and that gain is counted. One that runs out of steps may have up to 50 meV left. The size correction (after Kumagai and Oba) uses a static permittivity of 9.6 to 12.0 by axis. Each of three sites of O had its own search through the charges. The numbers here are for the site O2, on which the defect costs least in r²SCAN, to within 0.1 eV, in mid-gap. Of the four sites that O has, only three were calculated.", "Aligned by the mean electrostatic potential, HSE06's valence-band top lies 0.88 eV below r²SCAN's, and its conduction-band bottom 0.15 eV above r²SCAN's, whose gap is 6.37 eV with the supercell's settings. Unless it is said below, a deep level stays put while those edges move, so its depth changes by that edge's shift.", "With r²SCAN, VASP also relaxed the states that are stable or nearly so in a larger supercell, of 160 atoms whose images lie 11.9 Å apart, and corrected them likewise. That changed their energies by 0.00 eV at +2, −0.03 eV at +1, −0.04 eV at 0, −0.02 eV at −1 and −0.08 eV at −2. The results include those changes, while the structures, the relaxation that follows a capture and any other state's energy are the first cell's. Counting from the valence-band top, the first cell alone gave (+2/+1) at 3.46 eV; (+1/0) at 4.01 eV; (0/−1) at 7.17 eV; (−1/−2) at 7.34 eV.", "At a charge of +2, its 3 nearest Al (at first 1.85 to 1.97 Å away) move about 0.25 Å outwards, and its nearest Ga (at first 2.06 Å away) moves about 0.15 Å outwards. At a charge of +1, with one unpaired electron and 66% of the atoms' spin on one Ga, five O and two Al, its 3 nearest Al (at first 1.85 to 1.97 Å away) move about 0.1 Å outwards, and its nearest Ga (at first 2.06 Å away) moves about 0.05 Å outwards. At a charge of 0, its 3 nearest Al (at first 1.85 to 1.97 Å away) move by under 0.05 Å on average, and its nearest Ga (at first 2.06 Å away) moves about 0.15 Å inwards. At a charge of −1, with one unpaired electron and 43% of the atoms' spin on one Ga, its 3 nearest Al (at first 1.85 to 1.97 Å away) move by up to 0.2 Å inwards, and its nearest Ga (at first 2.06 Å away) moves about 0.1 Å inwards. At a charge of −2, its 3 nearest Al (at first 1.85 to 1.97 Å away) move by 0.1 to 0.4 Å inwards, and its nearest Ga (at first 2.06 Å away) moves by under 0.05 Å on average.", "These energies put the crystal 8 meV per atom above its competing phases of other formulas, which is within the functional's error, so it is taken as level with them, which narrows the chemical potentials' range or fixes them.", "At a charge of +2 the defect can capture an electron from the conduction-band bottom, which frees 3.96 eV. The atoms then move, by 2.1 amu^½ Å in mass-weighted distance, and give 1.53 eV to phonons, so the emission peaks at 2.43 eV. Of that relaxation, 0.48 eV is the correction for the cell's size, mostly for the ions' polarisation beyond it. The motion and its forces are only those within the cell. By the forces that set off that motion, the phonons' mean energy is 70 meV, and so the Huang–Rhys factor is 22. That makes the band 0.77 eV wide at half its height in the cold, and 0.82 eV at 300 K. The two states' parabolas cross 0.96 eV up, which is the classical barrier to capture without light. Any error in HSE06's gap passes into these energies. Stiff modes rule the phonons' mean energy, so the Huang–Rhys factor is a lower bound. The electron is taken from its band's edge, though by this method it first traps itself in this crystal, by 0.56 eV, which would lower the zero-phonon line by as much. In our tests in GaN, this method's emission peaks were 0.15 to 0.9 eV too low.", "That near the conduction-band bottom, and at so high a charge, (−1/−2) may not lie in the gap at all, given the error of the correction for the cell's size.", "The levels on the other sites are only for information, and are from r²SCAN's energies in the first supercell, counted from HSE06's valence-band top. On O1 it costs 0.15 eV more in mid-gap, and has (+2/+1) at 3.61 eV; (+1/0) at 4.26 eV. On O3 it costs 0.12 eV more in mid-gap, and has (+2/+1) at 3.55 eV; (+1/0) at 4.21 eV.", "A separate search, for the crystal's neutral vacancies, which our DFT code relaxed from a learned potential's guesses, found this defect lower without the larger supercell, with a formation energy at the valence-band top of 2.75 eV at a charge of 0, though perhaps on another site. So a stable charge or a level may be missing or wrong here.", "O₂ is taken as no richer than at 1000 K and 1 bar, and all else is at 0 K. With the Fermi level less than 1.86 eV above the valence-band top its energy is below zero, so it would form until it had pushed the Fermi level back.", "The level (−1/−2) lies inside r²SCAN's own conduction band, and would leave the gap if it moved with that edge to HSE06's. By this method, the last electron at a charge of −1 and −2 is bound hardly more deeply, if at all, than one that traps itself in the perfect crystal, which gains 0.56 eV with its self-interaction avoided. So it may belong or pass to the host, and those charges may not be stable. The charge −1 is stable by only 0.04 eV, which is within this method's error, so it may not be stable at all. An element's sites are numbered in the order in which the structure lists them. HSE06 often makes so wide a gap too narrow, by a few tenths of an eV or, in the widest, by over 2 eV, so levels may lie further from one edge or both than is given, and one just inside the true gap may be missed. The edges' error also passes into the formation energies of charged states, and of those with a shallow or localised carrier."]}, "run_times": {"this_property": ["Our DFT code, r²SCAN single point (40 atoms, 32 k-points): 21 s on 4 vCPUs (AMD EPYC 7R32).", "Our DFT code, HSE06 single point with band energies (40 atoms, 3×3×3 k-mesh, bands at 4 k-points): 71 s on 16 vCPUs (AMD EPYC 9R45).", "Our DFT code, r²SCAN single point with band energies (40 atoms, 54 k-points, bands at 4 k-points): 31 s on 4 vCPUs (AMD EPYC 7R43).", "Our DFT code, r²SCAN DFPT Γ-point phonons, permittivity and Born charges with their ground state (40 atoms, 32 k-points, further k-points of its own for the field's response): 69 s on 16 vCPUs (AMD EPYC).", "pydefect, finite-size charge corrections, 31 runs: 2 to 4 s each on 4 vCPUs (AMD EPYC), summing to 81 s.", "Its runs, timed or not, include those on the perfect crystal, and any on an element, but not those behind its hull of competing phases."]}}